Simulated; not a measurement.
{"formula": "LaRhAl", "space_group": "Pnma", "property": "orbital make-up of the electronic states", "method": {"name": "r²SCAN, with Löwdin's projections of the states", "program": "our DFT code", "known_error": "In our tests on 61 crystals, our DFT code and VASP agreed within 0.05 eV on a centre and 1 point on a share nine times in ten, but another choice of orbitals often changes a share by 10 to 60% of itself, and typically moves a centre by 0.1 eV, or by 0.3 for an early metal's d and 0.7 for a metal's p."}, "notes": ["Our DFT code projects the states on free atoms' orbitals, made orthogonal by Löwdin's method, and our own script averages over energy, so counts and shares are approximate.", "A shell's centre is the mean energy of the middle 80% of its filled states, over all its element's atoms, and its marks are the means around their 10% and 90% points. Its count includes its share of the bonds, so a formally empty shell has one too.", "Energies are from the Fermi level, and states are counted down to −12 eV, or −17 for La 5d and Al 3p. A shell may have gaps between its marks, so its centre is a mean and needn't be a level. Weight in a distant band can pull a mark far out, and the centre too.", "Densities of states are of both spins, and are converged to about 5%, except beside narrow peaks and in dips. Those at the Fermi level are averaged over about 0.1 eV, so beside a steep edge they take in its tail.", "The rest of the states lies in shells that aren't named, such as most elements' outer s, or in no orbital, as between the atoms. Most metals' empty p shells aren't projected on, so their neighbours' counts and shares take in part of that weight.", "The d shell of La is wide enough to take in part of the neighbours' states, so its weight in the filled states and at the Fermi level can be too high.", "The f shell of La is empty in the free atom, so its count is mixed in from other states, and its weight in the filled states and at the Fermi level depends much on the projection."], "caution": "The crystal's structure or ground state is in some doubt; see the notes after the results.", "structure": {"cell": {"a": 7.617, "b": 4.758, "c": 6.938}, "sites": [["La", "4c", 0.0382, 0.25, 0.1734], ["Rh", "4c", 0.3531, 0.25, 0.932], ["Al", "4c", 0.1785, 0.25, 0.6161]], "relaxed_in": "r²SCAN", "starting_structure": "a calculated one from the Open Quantum Materials Database"}, "values": {"filled_shells": {"La 5d": {"electrons_per_atom": 2.3, "centre_eV": -2.28, "lower_mark_eV": -5.3, "upper_mark_eV": -0.3}, "La 4f": {"electrons_per_atom": 0.2, "centre_eV": -1.77, "lower_mark_eV": -3.8, "upper_mark_eV": -0.3}, "Rh 4d": {"electrons_per_atom": 8.4, "centre_eV": -2.57, "lower_mark_eV": -3.8, "upper_mark_eV": -1.4}, "Al 3p": {"electrons_per_atom": 1.9, "centre_eV": -2.41, "lower_mark_eV": -4.5, "upper_mark_eV": -0.4}}, "states_at_the_fermi_level_per_eV_per_atom": 0.57, "mean_states_per_eV_per_atom_in_ranges_from_the_fermi_level": {"−1.5 to 0 eV": 0.61, "−0.3 to 0 eV": 0.61, "0 to 0.3 eV": 0.54, "0 to 1.5 eV": 0.57}, "shares_at_the_fermi_level_percent": {"La 5d": 40, "Al 3p": 28, "Rh 4d": 17, "La 4f": 4, "the rest": 11}, "states_at_the_fermi_level_per_eV_per_atom_of_its_element": {"La 5d": 0.68, "La 4f": 0.077, "Rh 4d": 0.3, "Al 3p": 0.47}}, "ground_state": {"method": "r²SCAN", "program": "our DFT code", "energy_above_hull_meV_per_atom": 17, "magnetic_order": "none"}, "notes_on_the_results": {"notes": ["Within 1.5 eV of the Fermi level the density of states, per eV and atom and averaged over about 0.1 eV, is highest (0.73) at −1.15 eV. Within 1.5 eV of the Fermi level it is lowest (0.36) at +0.65 eV.", "The remaining notes are on the crystal's structure and ground state.", "The crystal lies 17 meV per atom above another structure of this formula, one from the Materials Project in space group Pnma too but with its atoms arranged differently."]}, "run_times": {"this_property": ["Our DFT code, r²SCAN single point with density of states (12 atoms, 200 k-points, 1,260-point k-mesh for the density of states): 60 s on 16 vCPUs (Intel Xeon)."]}}